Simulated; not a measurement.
{"formula": "Li2S", "space_group": "Fm-3m", "property": "lattice thermal conductivity", "of": {"temperature_K": 600}, "method": {"name": "the phonons' Boltzmann equation with three-phonon, four-phonon and isotope scattering, and wave-like tunnelling between branches, on forces from r²SCAN", "program": "The DFT code, phono3py 4.13 and FourPhonon 1.3, with our own scripts for the force constants", "known_error": "In our tests near 300 K, some in PBEsol, crystals that were too anharmonic for this method or had imaginary modes came out at 0.3 to 4 times the measured value."}, "notes": ["Wavevectors q are in the reciprocal axes of the conventional cell.", "The remaining notes are on the crystal's structure and ground state.", "The gap in r²SCAN is typically 20 to 30% too narrow, by our tests."], "caution": "Some of these results are doubtful; see the notes after them.", "structure": {"cell": {"a": 5.69}, "sites": [["Li", "8c", 0.25, 0.25, 0.25], ["S", "4a", 0, 0, 0]], "relaxed_in": "r²SCAN", "starting_structure": "a measured one from the Crystallography Open Database"}, "values": {"conductivity_W_per_m_K": null}, "ground_state": {"method": "r²SCAN", "program": "dft", "energy_above_hull_meV_per_atom": 0, "magnetic_order": "none"}, "notes_on_the_results": {"notes": ["The conductivity isn't settled, since in displacements as large as thermal motion's at 600 K the cubic forces are 33.1% of the harmonic ones, and we trust force constants of the lattice at rest only up to 30%. Its phonons' widths are on average 4.1% of their frequencies. The fitted force constants give no imaginary phonon.", "The solution itself came to 6.14 W/(m K), as a mean over directions. That and the figures below may be far off, and count as no values. In our tests, crystals that were too anharmonic mostly came out at 0.4 to 0.9 times their measured conductivities, but CuI at 4 times. The force constants were fitted to the forces in 70 randomly displaced supercells, with Born charges found by perturbation theory with r²SCAN.", "The heat capacity is 2.57 MJ/(m³ K). In displacements as large as classical thermal motion's, the cubic forces are 33% of the harmonic ones. The strongest bonds set that figure, which says little of a loosely held atom. Over all the modes, most of which carry little heat, the phonons' widths are on average 4.1% of their frequencies, and would be 2.5% without four-phonon scattering. Four-phonon collisions make 17% of the scattering of those that carry the heat.", "Half of the heat is carried by phonons below 123 cm⁻¹, and nine tenths below 314, in a spectrum that reaches 511. Half is carried by free paths of over 6.7 nm, in modes that hold 2.9% of the heat capacity. Half is carried by phonons that are faster than 4.0 km/s, and half by those that live longer than 1.7 ps. These medians follow whichever modes still carry the heat, so more scattering can raise them.", "By frequency, in steps of 50 cm⁻¹ from zero, the shares of the heat are 23, 19, 18, 17, 7, 4 and 7%, with 5% above 350. By branch, counted from the lowest at each wavevector, the first 6 carry 31, 26, 27, 3, 4 and 5%, and the other 3 together 5%.", "These are the 8 modes with the largest shares of the heat on this mesh of 4,913 wavevectors, each with its number of equivalent wavevectors, its frequency, speed and lifetime, and their joint share: branch 3 at q = (2/17, 0, 0), ×6, 50 cm⁻¹, 7.1 km/s, 33 ps, 5.3%; branch 1 at q = (2/17, 2/17, 0), ×12, 44 cm⁻¹, 4.4 km/s, 42 ps, 4.3%; branch 2 at q = (1/17, 1/17, 1/17), ×8, 27 cm⁻¹, 4.5 km/s, 45 ps, 4.2%; branch 1 at q = (1/17, 1/17, 1/17), ×8, 27 cm⁻¹, 4.5 km/s, 45 ps, 4.2%; branch 3 at q = (1/17, 1/17, 1/17), ×8, 43 cm⁻¹, 7.2 km/s, 11 ps, 2.7%; branch 3 at q = (3/17, 1/17, 1/17), ×24, 82 cm⁻¹, 6.9 km/s, 4.1 ps, 1.9%; branch 1 at q = (3/17, 3/17, 1/17), ×24, 67 cm⁻¹, 4.1 km/s, 11 ps, 1.7%; branch 2 at q = (3/17, 1/17, 1/17), ×24, 52 cm⁻¹, 4.5 km/s, 7.0 ps, 1.4%. The modes nearest Γ also stand for the longer waves that the mesh misses, so their shares, and those of the lowest frequencies, depend on the mesh. The four-phonon rates are sampled at random, so the lifetime and share of a mode that is scattered mostly that way can be far off.", "It would be 28% higher without four-phonon scattering, 2% higher with one isotope of each element, and 2% lower by relaxation times, which treat every collision as resisting the flow. Tunnelling between modes gives 5% of it, or 0.30 W/(m K), which is left out of the shares of the heat above. Our own correction for the longest sound waves, which phono3py's mesh samples poorly, gives 9% of the conductivity. In grains of 100 nm, whose walls scatter every phonon, it is 4.86 W/(m K), or 79% as much. Of the heat in those grains, tunnelling aside, half is carried below 152 cm⁻¹ and nine tenths below 328, and the lowest three branches carry 80%. Tunnelling isn't calculated again for the mean values without four-phonon scattering, with one isotope of each element and in grains, but is held at 0.30 W/(m K).", "By the fitted force constants, the lowest optical mode at Γ is 332 cm⁻¹, with 70% of its kinetic energy on Li and 30% on S; and the lowest mode of the waves that double the cell, at L, is 146 cm⁻¹, moving the atoms mostly across the wavevector, with 83% of its kinetic energy on S and 17% on Li.", "At 600 K its phonons are strongly damped. Heat then also shifts their frequencies, which is left out, and can change the value by a third or more.", "A separate calculation of its harmonic spectrum, by frozen waves, found no imaginary mode at its own wavevectors."]}, "run_times": {"this_property": ["Drawing of randomly displaced supercells: 1 s on 4 vCPUs (AMD EPYC).", "r²SCAN single point, 70 runs: from 6 s (21 atoms, 18 k-points) to 12 s (30 atoms, 18 k-points) on 4 vCPUs (AMD EPYC), summing to 11 min.", "r²SCAN single point, 4 runs (30 atoms): from 6 s (36 k-points) to 9 s (48 k-points) on 16 vCPUs (AMD EPYC), summing to 29 s.", "r²SCAN DFPT permittivity and Born charges with their ground state (3 atoms, 6×6×6 k-mesh, further k-points of its own for the field's response): 5 s on 4 vCPUs (AMD EPYC).", "phono3py and FourPhonon, phonon Boltzmann transport with three-phonon scattering and randomly sampled four-phonon processes, after a fit of force constants to given forces (3 atoms, 4,913 three-phonon q-points): 1.7 min on 16 vCPUs (Intel Xeon).", "Together these used 79 vCPU-minutes."]}}